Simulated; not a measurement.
{"formula": "SrLaRh", "space_group": "P3m1", "property": "orbital make-up of the electronic states", "method": {"name": "r²SCAN+rVV10, with Löwdin's projections of the states", "program": "our DFT code", "known_error": "In our tests on 61 crystals, our DFT code and VASP agreed within 0.05 eV on a centre and 1 point on a share nine times in ten, but another choice of orbitals often changes a share by 10 to 60% of itself, and typically moves a centre by 0.1 eV, or by 0.3 for an early metal's d and 0.7 for a metal's p."}, "notes": ["Our DFT code projects the states on free atoms' orbitals, made orthogonal by Löwdin's method, and our own script averages over energy, so counts and shares are approximate.", "A shell's centre is the mean energy of the middle 80% of its filled states, over all its element's atoms, and its marks are the means around their 10% and 90% points. Its count includes its share of the bonds, so a formally empty shell has one too.", "Energies are from the Fermi level, and states are counted down to −12 eV, or −17 for La 5d. A shell may have gaps between its marks, so its centre is a mean and needn't be a level. Weight in a distant band can pull a mark far out, and the centre too.", "Densities of states are of both spins, and are converged to about 5%, except beside narrow peaks and in dips. Those at the Fermi level are averaged over about 0.1 eV, so beside a steep edge they take in its tail.", "The rest of the states lies in shells that aren't named, such as most elements' outer s, or in no orbital, as between the atoms. Most metals' empty p shells aren't projected on, so their neighbours' counts and shares take in part of that weight.", "The empty d shell of Sr is projected on for the shares, and not for the counts.", "The d shells of Sr and La are wide enough to take in part of the neighbours' states, so their weight in the filled states and at the Fermi level can be too high.", "The f shell of La is empty in the free atom, so its count is mixed in from other states, and its weight in the filled states and at the Fermi level depends much on the projection."], "values": {"filled_shells": {"La 5d": {"electrons_per_atom": 2.1, "centre_eV": -1.96, "lower_mark_eV": -3.2, "upper_mark_eV": -0.5}, "La 4f": {"electrons_per_atom": 0.2, "centre_eV": -2.27, "lower_mark_eV": -3.0, "upper_mark_eV": -1.1}, "Rh 4d": {"electrons_per_atom": 8.6, "centre_eV": -2.43, "lower_mark_eV": -3.1, "upper_mark_eV": -1.9}}, "states_at_the_fermi_level_per_eV_per_atom": 0.37, "mean_states_per_eV_per_atom_in_ranges_from_the_fermi_level": {"−1.5 to 0 eV": 0.52, "−0.3 to 0 eV": 0.26, "0 to 0.3 eV": 0.7, "0 to 1.5 eV": 1.14}, "shares_at_the_fermi_level_percent": {"La 5d": 35, "Sr 4d": 29, "Rh 4d": 7, "La 4f": 2, "the rest": 27}, "states_at_the_fermi_level_per_eV_per_atom_of_its_element": {"Sr 4d": 0.32, "La 5d": 0.39, "La 4f": 0.026, "Rh 4d": 0.073}}, "structure": {"cell": {"a": 4.165, "c": 6.937}, "sites": [["Sr", "1a", 0, 0, 0], ["La", "1b", "1/3", "2/3", 0.4667], ["Rh", "1c", "2/3", "1/3", 0.2738]], "relaxed_in": "r²SCAN+rVV10", "starting_structure": "a calculated one from the Alexandria database"}, "ground_state": {"method": "r²SCAN+rVV10", "program": "our DFT code", "energy_above_hull_meV_per_atom": 129, "magnetic_order": "none"}, "notes_on_the_results": {"notes": ["Within 1.5 eV of the Fermi level the density of states, per eV and atom and averaged over about 0.1 eV, is highest (1.96) at +1.15 eV. Within 1.5 eV of the Fermi level it is lowest (0.24) at −0.15 eV."]}, "run_times": {"this_property": ["Our DFT code, r²SCAN+rVV10 single point with density of states, 2 runs (3 atoms, 500 k-points, 3,240-point k-mesh for the density of states): 56 s to 1.9 min each on 4 vCPUs (Intel Xeon).", "Of these, the runs added for the analysis of the shells (methods run: r²SCAN+rVV10) used 3.7 vCPU-minutes.", "Of these, the runs added for the analysis of the Fermi level (methods run: r²SCAN+rVV10) used 7.7 vCPU-minutes.", "A calculation may also rest on runs that weren't added for it."]}}